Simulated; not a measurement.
{"title": "A matched pair for the selective deposition of HfO₂: HfI₄, with BuSH as the inhibitor, on W(110) and on SiO₂", "precursor": "HfI₄ [hafnium tetraiodide]", "inhibitor": "BuSH [butanethiol]", "co-reactant": "H₂O [water]", "series": ["Selective deposition: each precursor, after BuSH [butanethiol], on two surfaces. The first is bare W(110), and the second is amorphous SiO₂ with 4.1 OH per nm²", "Selective deposition: HfI₄ [hafnium tetraiodide], after each inhibitor, on two surfaces. The first is bare W(110), and the second is amorphous SiO₂ with 4.1 OH per nm²"], "method": "Plane-wave PAW DFT, on periodic slabs. Learned potentials quenched any glass and proposed the poses and paths, and r²SCAN+rVV10 refined the lowest, so it gives the structures, bond lengths and charges. The other functionals' energies are single points on those structures, with hybrids only where the slab has a gap. A lower pose or path may exist, and only a few sorts of first reaction were searched. On a layer those were up to three sorts at what is left of the surface, and one attack on the inhibitor.", "known_errors": "Such calculations failed our test of whether they predict a measured selectivity. A kinetic rule, which we fixed beforehand, turned their energies into a call of growth on one surface, on the other, or with no selectivity. It was right for 22 of 50 published cases (44%), where always saying “no selectivity” is right for 25. Of the 25 selective cases it got 6 and had 3 backwards, and it called 9 of the other 25 selective. Where all the functionals agreed it was right for 19 of 38. On 24 further cases it got 11, as does that same guess. This tests the slabs, the energies and that rule together, and says nothing of any one energy's accuracy. The simpler comparisons of rates that are given here weren't tested themselves, and neither they nor the methods' agreement should be read as a forecast of whether or where a film grows. Each surface is one small, ideal patch, which is taken to stay as it is. A rate is that of the most reactive site that was found, however scarce, so a face with few such sites can seem as reactive as one with many. Steps, grain boundaries, dirt, later reactions, the precursor's decomposition in the gas and the growth of nuclei are left out, so a ratio of first steps' rates isn't a film's selectivity. This method's transition states missed our check against measurements: r²SCAN+rVV10 put 18 of 19, mostly of small molecules on silicon and metals, lower against the gas than experiments do, and was off by 0.38 eV on average (76% of their mean size, or 3.7 decades in a rate at 250 °C), and rev-vdW-DF2 by 0.30 eV (59%). A second check judged r²SCAN+rVV10's mean errors by pass marks that we fixed beforehand. Its measurements are mostly of small molecules, and its desorptions mostly of weakly bound ones, near 200 K. The 55 free-energy barriers to desorption from metals were 22% off, mostly too high, which passes, but is no better than guessing one value for all (rev-vdW-DF2 was 30% off, mostly too low, and misses). Without Au and Ag r²SCAN+rVV10's error is 32%, which would miss. The 31 on bare oxides and graphite were 18% off, which passes (rev-vdW-DF2 was 29% off, and misses). The 20 prefactors of desorption were 1.5 decades off, mostly too high, which only just passes, but is no better than guessing one value for all. The 16 free-energy barriers to a first reaction on metals were 26% off, mostly too low, which misses (rev-vdW-DF2 was 26% off, mostly too low, and misses). The 14 free-energy barriers to a layer's decomposition on metals were 51% off, mostly too high, which misses, and is no better than guessing one value for all (rev-vdW-DF2 was 50% off, and misses). The worst was four times too high, in a perfect layer that left its fragments no free site, and 3 more layers gave no value. The 10 chances that a precursor reacts at a collision were 4.2 decades off, too high in 8, which misses, and is no better than guessing one value for all (rev-vdW-DF2 was 4.0 decades off, too high in 8, and misses). About half of those references are our estimates from the dose that saturates a face, whereas the calculation is for its best site. The 12 chances that H₂ or CH₄ reacts at a collision with a metal were 1.6 decades off, too high in 12, which passes (rev-vdW-DF2 was 1.0 decades off, too high in 10, and passes). The 43 full layers' densities were 27% off, which misses. On metals the outcome was right for 42 of 43 molecules that react on heating, and 18 of 27 that leave whole, which misses. Another 5 of its slowest cases hadn't ended. No rate was checked for a precursor of Mo, Ru or Hf, on a native oxide, or for any precursor on a layer. The SiO₂ slab isn't in its lowest form. The values here count from the slab as it was prepared, unless they say otherwise.", "definitions": "Energies are electronic ones, in eV, with no zero-point term. A binding energy, a top and a reaction energy count from the surface and the molecule apart, and are negative where they lie lower. A reaction's top is its highest saddle, or what stands in for one, and its products may lie higher still. Its barrier is that top above the whole molecule's bound state, as it's given. No barrier was searched between that state and the gas or a path's start, so the desorption barrier is taken as the binding's size. A reaction's values are those of the site where its path was followed, and its product may lie lower at another. A table of the fastest reaction's rates takes each method's own fastest at each temperature. But on a layer each reaction's way in from the gas was followed too, and gives the top where it's the harder step. A layer's loss counts from the intact layer, with any co-reactant apart. It's that of one of the better-held molecules, so a weaker one may go sooner, and the last ones later. A method that has no value for it is given r²SCAN+rVV10's in the fates. Those and the uptakes are a freshly dosed layer's, before any co-reactant. A star marks what is bound to the surface, and ·H a molecule or ligand that has taken up a hydrogen.", "rates": {"about": "Rates are by transition-state theory, from each named method's energies on r²SCAN+rVV10's structures, with a value for each temperature. The spread is the range of the methods' logarithms. rev-vdW-DF2 and optB88-vdW are close kin, so their agreement shows little. Gases are ideal, with their translation, rigid rotation, symmetry number and spin. Calculated vibrations are r²SCAN+rVV10's harmonic ones, of the whole molecule and of the surface's light atoms that it engages. A small imaginary one counts as real, and any under 50 cm⁻¹ is raised to that. Vibrations from the clean face are r²SCAN+rVV10's harmonic ones for the same sort of state without the inhibitor, so they leave out any entropy that crowding takes. Estimated vibrations come from a rule of ours, which turns a gas's rigid motions into soft vibrations and is fitted to calculated ones, so their prefactors are only typical ones. On 919 calculated states, most of them outside that fit, it misses the free energy's thermal part by 12% on average (about 13-fold in a rate at 280 °C), and by far more with bulky ligands, so it's shifted to match a like calculated state where there is one. Every site is taken to cover 0.2 nm², to match the calculated one, to ignore its neighbours and to trap each molecule that strikes it while it's empty. Desorption follows from that by detailed balance. “At once” marks a constant over kT/h, about 10¹³ s⁻¹, where this theory fails and no spread is given. A reaction's rate is how fast an unreacted site is converted for good, if that were its only reaction. A product can fall back until its by-product leaves, or until a further step uses it up, which is assumed to take a second. Only the time that a site spends unreacted is counted, so a rate can exceed that step's. A reaction with no barrier, whose product lies below the bound molecule, is taken straight from the gas, with no wait as that molecule, so its rate is an upper limit. A layer's group that leaves as a molecule counts as lost only once it's in the gas. An H atom that splits off an arriving molecule on a metal is assumed not to return. The rate includes the wait for a molecule, so it can't exceed the collisions, and methods that all reach that limit may still differ on the barrier. Tunnelling, other conformers and a weakly bound molecule's free gliding are left out, so the spread isn't the whole error. These are single steps on an ideal face, and not rates of growth.", "celsius": [150, 250, 350], "pressures_Pa": {"precursor": 10, "inhibitor": 100, "co-reactant": 100}}, "surfaces": {"W(110)": {"is": "bare W(110)", "work_function_eV": {"r²SCAN+rVV10": 4.99}}, "SiO₂": {"is": "amorphous SiO₂ with 4.1 OH per nm²", "note": "This is one patch of 1.5 nm² of one glass, whose sites differ from each other and from other patches'. It has strained small rings, and hollows about 5 Å deep.", "its_form_here": "These are the values of another form of the surface, 0.02 eV below the prepared one in r²SCAN+rVV10, to which it relaxed once a molecule was taken off.", "slab's_band_edges_from_the_vacuum_eV": {"r²SCAN+rVV10": {"highest_filled": -7.92, "lowest_empty": -1.74}, "HSE06-D3(BJ)": {"highest_filled": -8.86, "lowest_empty": -1.55}}}}, "precursor_on_the_clean_surfaces": {"W(110)": {"cell": "1.13 nm², 64 atoms before the gas, 3×3 k-points and 510 eV", "whole_molecule": {"held_by": "4 bonds between its Hf and the face's W and 8 bonds between its I and the face's W", "shortest_distances_Å": {"its Hf to the face's W": 2.75, "its I to the face's W": 2.88}, "its_most_stretched_bond": "Hf–I, by 20%", "bader_charge_of_the_bound_molecule_e": -0.61, "binding_energy_eV": {"r²SCAN+rVV10": -5.53, "rev-vdW-DF2": -4.93, "optB88-vdW": -4.64, "spread": "0.89 eV (16%)"}, "vibrations": "calculated", "desorption": {"log10_prefactor_per_second_at_250_C": 18.0, "log10_rate_constant_per_second": {"r²SCAN+rVV10": [-46.6, -34.3, -25.9], "rev-vdW-DF2": [-39.4, -28.4, -21.0], "optB88-vdW": [-36.0, -25.7, -18.7], "spread": [10.6, 8.6, 7.2]}}}, "fastest_reaction_by_r²SCAN+rVV10_at_250_C": {"equation": "HfI₄ → HfI₃* + I*", "doubts": ["Some of these results are doubtful; see the notes after them."], "sort": "scission of its Hf–I bond", "lengths_at_its_top_Å": {"Hf–I, parting": 4.06}, "bader_charge_of_the_gas's_atoms_at_its_end_e": -0.66, "reaction_energy_eV": {"r²SCAN+rVV10": -5.5, "rev-vdW-DF2": -4.94, "optB88-vdW": -4.68, "spread": "0.82 eV (15%)"}, "vibrations": "calculated", "log10_prefactor_per_second_at_250_C": 12.3, "notes_on_the_results": {"doubts": ["By r²SCAN+rVV10 at 250 °C its product mostly falls back, so its rate rests on the assumed further step, and would be higher if that is quicker, as when its parts move apart on the metal or one of them desorbs."]}}}, "SiO₂": {"whole_molecule": {"held_by": "2 bonds between its Hf and the face's O and 1 hydrogen bond between its I and the face's H", "shortest_distances_Å": {"its Hf to the face's O": 2.27, "its I to the face's H": 2.64}, "its_most_stretched_bond": "Hf–I, by 6%", "bader_charge_of_the_bound_molecule_e": -0.02, "binding_energy_eV": {"r²SCAN+rVV10": -1.35, "rev-vdW-DF2": -1.09, "optB88-vdW": -1.35, "HSE06-D3(BJ)": -1.64, "ωB97M-V": -1.52, "spread": "0.55 eV (41%)"}, "vibrations": "calculated", "desorption": {"log10_prefactor_per_second_at_250_C": 18.6, "log10_rate_constant_per_second": {"r²SCAN+rVV10": [3.4, 6.3, 8.3], "rev-vdW-DF2": [6.5, 8.8, 10.4], "optB88-vdW": [3.4, 6.3, 8.3], "HSE06-D3(BJ)": [0.0, 3.5, 5.9], "ωB97M-V": [1.4, 4.7, 6.9], "spread": [6.5, 5.3, 4.5]}}}, "fastest_reaction_by_r²SCAN+rVV10_at_250_C": {"equation": "O–H* + HfI₄ → O–HfI₃* + HI", "sort": "exchange of its I with the face's O–H", "lengths_at_its_top_Å": {"O–H, parting": 1.35, "H–I, forming": 1.8, "Hf–O, forming": 2.02}, "reaction_energy_with_the_by_product_in_the_gas_eV": {"r²SCAN+rVV10": -0.58, "rev-vdW-DF2": -0.41, "optB88-vdW": -0.64, "HSE06-D3(BJ)": -0.67, "ωB97M-V": -0.8, "spread": "0.39 eV (67%)"}, "the_same_with_the_product_settled_to_a_lower_form_which_the_rates_do_not_use_eV": {"r²SCAN+rVV10": -0.7, "rev-vdW-DF2": -0.58, "optB88-vdW": -0.75, "HSE06-D3(BJ)": -0.79, "ωB97M-V": -0.87, "spread": "0.29 eV (41%)"}, "desorption_barrier_of_the_by_product_eV": {"r²SCAN+rVV10": 0.32, "rev-vdW-DF2": 0.29, "optB88-vdW": 0.37, "HSE06-D3(BJ)": 0.41, "ωB97M-V": 0.3, "spread": "0.12 eV (38%)"}, "vibrations": "calculated", "log10_prefactor_per_second_at_250_C": 13.8}}}, "inhibitor_on_the_clean_surfaces": {"W(110)": {"cell": "1.13 nm², 64 atoms before the gas, 3×3 k-points and 510 eV", "whole_molecule": {"held_by": "2 bonds between its S and the face's W", "shortest_distances_Å": {"its S to the face's W": 2.42}, "bader_charge_of_the_bound_molecule_e": -0.22, "binding_energy_eV": {"r²SCAN+rVV10": -2.16, "rev-vdW-DF2": -1.87, "optB88-vdW": -1.83, "spread": "0.33 eV (15%)"}, "vibrations": "calculated", "desorption": {"log10_prefactor_per_second_at_250_C": 18.3, "log10_rate_constant_per_second": {"r²SCAN+rVV10": [-6.5, -1.8, 1.4], "rev-vdW-DF2": [-3.0, 1.1, 3.8], "optB88-vdW": [-2.5, 1.5, 4.2], "spread": [4.0, 3.3, 2.8]}}}, "fastest_reaction_by_r²SCAN+rVV10_at_250_C": {"equation": "BuSH → SBu* + H*, by S–H scission", "doubts": ["Some of these results are doubtful; see the notes after them."], "sort": "scission of its S–H bond", "bader_charge_of_the_gas's_atoms_at_its_end_e": -1.09, "vibrations": "calculated", "notes_on_the_results": {"doubts": ["No barrier was found on the path to its product, so its rate is an upper limit."]}}, "other_reactions": [{"equation": "BuSH → C₄H₉* + S* + H*, in which further bonds part too", "doubts": ["Some of these results are doubtful; see the notes after them."], "notes_on_the_results": {"doubts": ["Bonds other than its own changed too, and the energies include that.", "A path with a saddle 0.62 eV lower was passed over, for its poorer product or its other stages.", "Its reaction energy is that of a lower form of the product, to which no way was calculated."]}}]}, "SiO₂": {"whole_molecule": {"held_by": "2 hydrogen bonds between its S and the face's H", "shortest_distances_Å": {"its S to the face's H": 2.17}, "bader_charge_of_the_bound_molecule_e": 0.09, "binding_energy_eV": {"r²SCAN+rVV10": -0.94, "rev-vdW-DF2": -0.9, "optB88-vdW": -1.14, "HSE06-D3(BJ)": -1.03, "ωB97M-V": -0.94, "spread": "0.24 eV (26%)"}, "vibrations": "calculated", "desorption": {"log10_prefactor_per_second_at_250_C": 17.4, "log10_rate_constant_per_second": {"r²SCAN+rVV10": [7.6, 9.5, 10.8], "rev-vdW-DF2": [8.1, 9.9, 11.1], "optB88-vdW": [5.2, 7.5, 9.1], "HSE06-D3(BJ)": [6.5, 8.6, 10.0], "ωB97M-V": [7.6, 9.5, 10.8], "spread": [2.9, 2.4, 2.0]}}}, "fastest_reaction_by_r²SCAN+rVV10_at_250_C": {"equation": "OH* + BuSH → SBu* + H₂O", "sort": "condensation of its S–H with the face's O–H group", "lengths_at_its_top_Å": {"S–H, parting": 1.68, "Si–O, parting": 1.74, "H–O, forming": 1.16, "Si–S, forming": 2.47}, "desorption_barrier_of_the_by_product_eV": {"r²SCAN+rVV10": 0.2, "rev-vdW-DF2": 0.06, "optB88-vdW": 0.13, "HSE06-D3(BJ)": 0.06, "ωB97M-V": 0.17, "spread": "0.14 eV (70%)"}, "vibrations": "calculated", "log10_prefactor_per_second_at_250_C": 11.9}, "other_reactions": [{"equation": "BuSH → SBu* + H*, by S–H scission, opening one of the face's Si–O bonds", "notes_on_the_results": {"doubts": ["At 250 °C its product mostly falls back.", "A path with a saddle 0.12 eV lower was passed over, for its poorer product or its other stages."]}}]}}, "inhibitor_layers": {"W(110)": {"form": "a layer of C₄H₉S from BuSH, held by S–W bonds (BuSH → C₄H₉S* + ½ H₂)", "molecules_in_the_cell": 9, "molecules_per_nm2": 6.1, "height_Å": 8.1, "bonds_to_the_face": {"S–W": {"for_each_molecule": 2.9, "mean_Å": 2.48}}, "share_of_the_face_hidden_from_above": 0.99, "widest_opening_from_above_Å": 0.4, "widest_opening_with_one_missing_Å": 3.0, "energy_of_adding_the_first_eV": {"r²SCAN+rVV10": -2.84, "rev-vdW-DF2": -2.58, "optB88-vdW": -2.56, "spread": "0.28 eV (10%)"}, "loss_by_heat": {"equation": "C₄H₉S* → C₄H₉* + S*", "doubts": ["Some of these results are doubtful; see the notes after them."], "vibrations": "calculated and estimated", "notes_on_the_results": {"doubts": ["By r²SCAN+rVV10 at 250 °C its product mostly falls back, so its rate of crossing is an upper limit on its decomposing by this path.", "In C₄H₉S* → C₄H₉* + S* nothing was followed to the gas. Its products were reached by no joined path, and may still lie far above their lowest places. So the molecule may decompose nearly as fast as it crosses that top.", "Its reaction energy is that of a lower form of the product, to which no way was calculated.", "The layer is crowded, in that its weakest molecule gains 0.6 eV less than a lone one in r²SCAN+rVV10. Any one molecule's loss can relieve that, so a fast loss may only thin the layer."]}}, "loss_by_H₂O": {"equation": "C₄H₉S* + H₂O → BuSH + OH*", "doubts": ["Some of these results are doubtful; see the notes after them."], "note": "In r²SCAN+rVV10 its top is crossed far faster than this, and the rate is set by the escape of what leaves.", "vibrations": "calculated", "notes_on_the_results": {"doubts": ["This is of H₂O's binding. The face has rearranged under the bound molecule, in that 1 of its W–S bonds parted. The binding includes that, and no barrier to it was searched for.", "The layer is crowded, in that its weakest molecule gains 0.6 eV less than a lone one in r²SCAN+rVV10. Any one molecule's loss can relieve that, so a fast loss may only thin the layer."]}}}, "SiO₂": {"form": "a layer of C₄H₉S from BuSH, held by S–Si bonds, in place of some of the face's OH (BuSH + OH* → C₄H₉S* + H₂O)", "molecules_in_the_cell": 5, "molecules_per_nm2": 3.4, "height_Å": 3.5, "bonds_to_the_face": {"S–Si": {"for_each_molecule": 1.0, "mean_Å": 2.11}}, "share_of_the_face_hidden_from_above": 0.94, "widest_opening_from_above_Å": 1.6, "widest_opening_with_one_missing_Å": 2.4, "face's_protons_left_in_the_cell": {"O–H": 1}, "energy_of_adding_the_first_eV": {"r²SCAN+rVV10": 0.24, "rev-vdW-DF2": 0.19, "optB88-vdW": 0.06, "HSE06-D3(BJ)": 0.06, "ωB97M-V": 0.2, "spread": "0.18 eV (75%)"}, "notes_on_the_results": {"doubts": ["By r²SCAN+rVV10 this form wouldn't be taken up in 100 s at 100 Pa and then stay for a second, between 100 and 300 °C, so the layer may not form.", "At 200 °C, with the inhibitor at 100 Pa and what it gives off at 0.1 Pa, this layer's free energy is about 1.7 eV a cell above that of the clean face, by r²SCAN+rVV10 and a lone molecule's thermal terms. So it would fill only with more of the inhibitor, or less of that gas."]}}}, "precursor_on_a_full_layer": {"W(110)": {"note": "These take the layer as given, though r²SCAN+rVV10 doesn't show it to stay at 150 or 250 or 350 °C.", "cell": "1.48 nm², with 210 atoms in the slab and its layer, 2×2 k-points and a cutoff of 510 eV", "whole_molecule": {"held_by": "no bond or hydrogen bond, going by distances", "shortest_distances_Å": {"its Hf to an inhibitor's H": 3.41}, "height_of_its_Hf_above_the_undisturbed_layer's_highest_heavy_atom_Å": 4.1, "bader_charge_of_the_bound_molecule_e": -0.12, "binding_energy_eV": {"r²SCAN+rVV10": -0.44, "rev-vdW-DF2": -0.4, "optB88-vdW": -0.58, "spread": "0.18 eV (41%)"}, "vibrations": "estimated", "desorption": {"log10_rate_constant_per_second": {"r²SCAN+rVV10": ["at once", "at once", "at once"], "rev-vdW-DF2": ["at once", "at once", "at once"], "optB88-vdW": [12.2, "at once", "at once"]}}}}, "SiO₂": "It wasn't calculated, since this layer isn't shown to stay at any of these temperatures, by any of the methods."}, "precursor_on_a_layer_with_one_molecule_missing": {"W(110)": {"note": "These take the layer as given, though r²SCAN+rVV10 doesn't show it to stay at 150 or 250 or 350 °C.", "cell": "1.48 nm², with 196 atoms in the slab and its layer, 2×2 k-points and a cutoff of 510 eV", "whole_molecule": {"held_by": "no bond or hydrogen bond, going by distances", "shortest_distances_Å": {"its I to an inhibitor's H": 3.11}, "height_of_its_Hf_above_the_undisturbed_layer's_highest_heavy_atom_Å": 3.0, "bader_charge_of_the_bound_molecule_e": -0.13, "binding_energy_eV": {"r²SCAN+rVV10": -0.55, "rev-vdW-DF2": -0.5, "optB88-vdW": -0.73, "spread": "0.23 eV (42%)"}, "vibrations": "estimated", "desorption": {"log10_rate_constant_per_second": {"r²SCAN+rVV10": [12.6, "at once", "at once"], "rev-vdW-DF2": ["at once", "at once", "at once"], "optB88-vdW": [10.5, 11.9, 12.8]}}}, "notes_on_the_results": {"doubts": ["The search met a form of the layer that lies 0.20 eV below the one that it was given, and its energies count from that."]}}, "SiO₂": "It wasn't calculated, since this layer isn't shown to stay at any of these temperatures, by any of the methods."}, "comparison": {"about": "These are calculated steps on ideal slabs, and no forecast of whether or where a film grows, even where the methods agree. A rule that we built on such steps called 22 of 50 published cases of selective deposition rightly (44%), where always saying “no selectivity” gets 25. What follows comes from the same states as the rates above. The precursor's uptake is how often an empty site gains it for at least a second. Where the bound molecule stays that long, every collision is assumed to count, less any that a calculated saddle before that state turns back. Otherwise it's the collisions times the chance of its likeliest reaction that leaves its central atom there. It has a range where a product can fall back or carry that atom off, or where the whole molecule, if it ignored its neighbours, would fill most sites but leaves within a second, as the further step that uses that state up takes a second or no time. Where r²SCAN+rVV10 has a by-product leave within that second, its calculated exit is the further step, and gives no range. By our own criterion the inhibitor stays where a lone molecule takes the layer's form within 100 s at 100 Pa, and then can't return to the gas within a second. A form that loses an H to a metal, or an acidic one to a bare metallic nitride's N or a metal's adsorbed O (whose hop to the metal is assumed), stays instead unless it's over 0.2 eV uphill in free energy, with that H adsorbed or gone as H₂ at 0.1 Pa, and always where we lack the H's energy. The layer is then taken to be complete, unless heat removes one of its molecules, or takes one over the top of a scission on a metal (other than a β hydrogen's), within a second, which may only thin it, and the precursor then has no rate. Nor has it where a form that wouldn't last crosses such a top, or loses one of two fragments other than H, sooner than it returns to the gas. Otherwise, where no form stays the surface is taken to be clean, though a few molecules may still break there, and where only another form does, whose layer wasn't calculated, the precursor has no rate. A layer is full by our own cut-off on what a further molecule gains, and a missing molecule's site is as it was before the inhibitor came. Further bonds, cross-links and reactions of a molecule's leftover ligands are left out, and only a few sorts of loss were searched. A form that has given off a by-product is assumed not to return, though on a hydroxylated oxide it might, by taking a neighbouring OH's proton.", "the_inhibitor's_fate": {"W(110)": {"r²SCAN+rVV10": ["thins or decomposes", "thins or decomposes", "thins or decomposes"], "rev-vdW-DF2": ["thins or decomposes", "thins or decomposes", "thins or decomposes"], "optB88-vdW": ["thins or decomposes", "thins or decomposes", "thins or decomposes"]}, "SiO₂": {"r²SCAN+rVV10": ["reacts too slowly to stay", "reacts too slowly to stay", "reacts too slowly to stay"], "rev-vdW-DF2": ["reacts too slowly to stay", "reacts too slowly to stay", "reacts too slowly to stay"], "optB88-vdW": ["reacts too slowly to stay", "reacts too slowly to stay", "reacts too slowly to stay"], "HSE06-D3(BJ)": ["reacts too slowly to stay", "reacts too slowly to stay", "reacts too slowly to stay"], "ωB97M-V": ["reacts too slowly to stay", "reacts too slowly to stay", "reacts too slowly to stay"]}}, "log10_of_the_precursor's_uptake_on_W(110)_over_that_on_SiO₂": {"without the inhibitor": {"r²SCAN+rVV10": [0.0, 0.0, 0.0], "rev-vdW-DF2": [0.0, 0.0, 0.2], "optB88-vdW": [0.0, 0.0, 0.0], "spread": [0.0, 0.0, 0.2]}}, "at_250_C": {"without the inhibitor": "By r²SCAN+rVV10, on W(110) the precursor binds by 5.5 eV and stays, and is assumed to be taken up at every collision, which is an upper limit, as any barrier on its way in is left out. On SiO₂ the precursor is taken up by reacting (O–H* + HfI₄ → O–HfI₃* + HI), at about 10^4 s⁻¹. Its calculated uptake is within tenfold on the two by all 3 methods. It's over 1 s⁻¹ on both by all 3 methods."}}, "run_times": {"about": "Measured hours of all the calculations that this pair draws on, most of which other records share. A card is a GPU.", "programs": ["dft", "dft", "PET-MAD-S 1.6.0", "dft-python", "simple-dftd3 1.7"], "r²SCAN+rVV10": {"core_hours": 1367.91}, "rev-vdW-DF2": {"core_hours": 231.36}, "optB88-vdW": {"core_hours": 224.64}, "HSE06-D3(BJ)": {"core_hours": 0.99, "card_hours": 0.12}, "ωB97M-V": {"core_hours": 7.2, "card_hours": 0.21}, "searches, and other runs": {"core_hours": 542.36, "card_hours": 0.2}}}